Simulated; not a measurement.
{"formula": "Fe3Ge", "space_group": "Pm-3n", "property": "electric field gradients and quadrupole couplings", "method": {"name": "r²SCAN", "program": "dft", "known_error": "In our tests on 74 crystals, none a known magnet or with a U, 83 quadrupole couplings lay typically 10% from the measured ones, but small ones can be far off, and in four salts with nearly degenerate d orbitals Fe's Mössbauer splittings were mostly 1.6 to 3 times too large."}, "notes": ["The gradients are for atoms at rest. Vzz is the tensor's principal value of largest size.", "The gradients are those of the magnetic state, whose order, uneven filling of the orbitals or slight distortion can give a site a gradient or an asymmetry that the structure's symmetry forbids. Where it makes a site's atoms differ, the largest is given.", "The remaining notes are on the crystal's structure and ground state.", "r²SCAN puts the magnetic metals Cr, Fe and Co too low in energy beside many of their compounds, so one that has been made can seem unstable, most of all where that element is among its competing phases.", "r²SCAN can give a metal moments that are too large, or that the real one lacks, and can choose the wrong order."], "values": {"sites": {"Fe": {"Vzz_1e21_V_per_m2": -6.51, "asymmetry": 0.0, "Vzz_axis": "along ⟨100⟩ (towards a neighbouring Fe)"}, "Ge": {"Vzz_1e21_V_per_m2": 0.0}}}, "structure": {"cell": {"a": 4.629}, "sites": [["Fe", "6c", 0.25, 0, 0.5], ["Ge", "2a", 0, 0, 0]], "relaxed_in": "r²SCAN", "starting_structure": "a calculated one from the Alexandria database"}, "ground_state": {"method": "r²SCAN", "program": "dft", "energy_above_hull_meV_per_atom": 6, "magnetic_order": "ferromagnetic"}, "notes_on_the_results": {"notes": ["Among the atoms of Fe, Vzz lies along 3 different directions.", "By Löwdin's projections, Fe's d orbitals hold 6.77 electrons, and dxy + dx²−y² − (dxz + dyz)/2 − dz² is −0.13, with z along the axis of Vzz. These counts move charge from anions to cations, so they compare only between sites with like neighbours, and to about 0.03 electron. A positive imbalance makes Vzz more positive, but uneven p orbitals, which aren't counted, often outweigh it.", "The remaining notes are on the crystal's structure and ground state.", "The crystal lies 6 meV per atom above another structure of this formula, one from the Materials Project in space group Pm-3m."]}, "run_times": {"this_property": ["r²SCAN single point with electric field gradients (8 atoms, 4,000 k-points, spin-polarised): 19 s on 16 vCPUs (AMD EPYC).", "r²SCAN single point with electric field gradients (8 atoms, 2,048 k-points, spin-polarised): 58 s on 4 vCPUs (AMD EPYC).", "r²SCAN single point (8 atoms, 864 k-points, spin-polarised): 54 s on 4 vCPUs (AMD EPYC).", "Together these used 13 vCPU-minutes."]}}